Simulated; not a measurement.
{"formula": "Yb2V2O7", "space_group": "Fd-3m", "property": "magnetic ordering temperature, exchange couplings and magnons", "method": {"name": "r²SCAN linear response, with a classical Monte Carlo", "program": "The DFT code and UppASD 6.0.2", "known_error": "For each of ten metals of 3d elements in our tests, it gave too high an ordering temperature, by a factor of up to two, and for SrFeO₃ by four."}, "notes": ["These values belong to the calculated collinear order, which may well not be the real one, and another order would have others.", "The spins are turned slightly, with all the electrons free to relax, and the energy is mapped on E = −Σ J e·e over pairs of unit vectors, so a positive J favours parallel spins.", "The response is on a k-mesh of 343 points, with 232 empty bands and a smearing of 0.1 eV.", "The response leaves out the U with which the crystal was relaxed.", "The Curie–Weiss temperature is much rougher than an ordering temperature, and can have the wrong sign where couplings compete.", "The remaining notes are on the crystal's structure and ground state.", "One compound that might be among its lowest competing phases, Yb₂V₃O₉ (structure by analogy, space group P1, with 28 atoms in its primitive cell), went uncalculated, so the energy above the hull may be too low.", "A real form can lie above another if it is made at high pressure or temperature. DFT can also misrank two forms, as r²SCAN puts rutile above anatase, and hcp Co above bcc.", "r²SCAN binds trivalent Yb too weakly, by about 0.6 eV for each Yb atom beyond its usual error, and divalent YbCl₂ by 0.4, in our tests against measurement. It also puts Yb's filled 4f levels too high, which narrows the gap of a compound of divalent Yb or closes it.", "r²SCAN+U can choose the wrong magnetic order, or give one to a crystal that really has none."], "caution": "Some of these results are doubtful; see the notes after them.", "values": {"curie_temperature_K": null}, "structure": {"origin_choice": 2, "cell": {"a": 9.922}, "sites": [["Yb", "16c", 0, 0, 0], ["V", "16d", 0.5, 0.5, 0.5], ["O", "8a", 0.125, 0.125, 0.125], ["O", "48f", 0.419, 0.125, 0.125]], "relaxed_in": "r²SCAN+U (U = 1 eV on V)", "starting_structure": "a calculated one from the Materials Project"}, "measured": ["The measured magnetic order of its V atoms is ferromagnetic, with non-collinear order of Yb below 15 K, by magnetic susceptibility and neutron scattering, on a single crystal (Dun et al., Physical Review B, 2015).", "The measured Curie temperature of its V atoms is 70 K, by magnetic susceptibility and neutron scattering, on a single crystal (Dun et al., Physical Review B, 2015).", "A real order can be non-collinear, or repeat over a longer distance than any of the few arrangements that are calculated."], "ground_state": {"method": "r²SCAN+U", "program": "dft", "energy_above_hull_meV_per_atom": 23, "magnetic_order": "ferrimagnetic", "kind_of_order_is_decided_in_this_method": false}, "notes_on_the_results": {"notes": ["Because of the f moments of Yb, none of the figures below is given as a value.", "An oxide or a halide without a gap is often a false metal, whose couplings can be far from the real crystal's.", "In this calculation it is a metal. Its spins are V 0.76 μB, within atomic spheres. The moment on Yb (0.82 μB) counts as induced, and not as a spin. Spin–orbit coupling is left out, and the functional describes the f moments of Yb badly, so what follows may be far from the truth.", "The chief couplings in meV, each with the first atom's number of such neighbours: V–V +5.05 (6 at 3.51 Å), +0.67 (6 at 7.02 Å), +0.31 (6 at 7.02 Å), +0.06 (12 at 7.84 Å).", "All of one atom's couplings add up to: V +38.3 meV. The model fades them out between 7 and 14 Å, and each sum is of the faded ones, though the chief couplings are given whole.", "In the model this order is stable against every small turn, so no spiral, canting or other order lies lower.", "In a classical Monte Carlo (UppASD) it orders at 114 K, against 148 K in mean field. Moments this small change their size as they turn, which the model leaves out, so the temperatures may be wrong by a factor of two or more. The Curie–Weiss temperature is +148 K.", "Magnons, by UppASD's linear spin-wave theory without anisotropy: their band is 132 meV wide, and no stiffness is given for the long waves, since it would rest on the net moment, and these spins don't add up to the crystal's. The higher magnons would be broadened by the electrons' spin flips.", "The remaining notes are on the crystal's structure and ground state.", "Another structure of this formula, one built by analogy with a form of Ca₂V₂O₇, in space group P-1, lies 12 meV per atom below the crystal.", "The magnetic order is undecided, since the lowest states are too close to rank with confidence.", "The crystal comes out as a metal with its U, which suits insulators: a U favours moments, and an order of charges or orbitals that would open a gap can be missed.", "Spin–orbit coupling takes the ground state's density of states at the Fermi level from 0.55 to 0.90 per eV per atom. So large a change may come from a sharp peak, and is then unreliable."]}, "run_times": {"this_property": ["r²SCAN single point (22 atoms, 4×4×4 k-mesh, spin-polarised, light settings): 26 s on 4 vCPUs (AMD EPYC).", "r²SCAN single point with exchange couplings (22 atoms, 7×7×7 k-mesh, spin-polarised): 42 min on 16 vCPUs (AMD EPYC).", "UppASD, classical Heisenberg Monte Carlo temperature scan with the model's ground state and spin waves (4 spins and 372 couplings per cell, supercells of some thousands of spins): 27 s on 16 vCPUs (AMD EPYC).", "Together these used 11 vCPU-hours."]}}